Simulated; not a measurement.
{"capacitor": "A film of wurtzite AlN (0001), 12 cation planes thick, at the polar bulk's lattice, between Ru(0001) electrodes", "model": "It's a periodic stack at 0 K, which starts as one domain with abrupt, coherent interfaces, though the search may move their outermost anions. One slab of the electrode joins the film's top to the next image's bottom, which shorts the capacitor. The cell's area is 25.0 Å², each plane has 3 of the film's cations, and the electrodes are strained onto it. Unless a change is named, the film starts stoichiometric, in whole bilayers. Polarisation is counted from the flat, layered form's, so it points to the metal-polar face.", "method": "Plane-wave PAW DFT in VASP 6.6.1 at 520 eV, with 6 irreducible k-points, Gaussian smearing of 0.15 eV and no spin. For each face the learned potential PET-MAD proposed structures, from a basin-hopping search of the registry and the outermost atoms' places, at one orientation of the electrode. Where it found several low ones, they were ranked by three DFT steps each, in a film of 6 cation planes whose middle was held as in the bulk. The whole stack's atoms and its third cell vector were then relaxed in r²SCAN+rVV10, with PET-MAD proposing the steps. Every other method is a single point on that structure. A barrier is the distance from the Fermi level to the film's band edge, extrapolated to its outermost cations along the straight line of the electrostatic potential at its middle's atoms, whose slope is the field. In a polar (001) fluorite that line is fitted with a tail from each face, which falls to 31% a plane, so its field is the one that the middle would have without the faces' distortions. r²SCAN+rVV10's edges are those of a crystal that repeats the film's middle, on a Γ-centred mesh and without spin–orbit coupling. Each other method's edges are those, moved by its difference from r²SCAN+rVV10 in the bulk. r²SCAN+rVV10, PBEsol, LDA and RPBE, whose gaps are too small, are each self-consistent in the whole stack, as is TASK, whose gap is wider. The values with HSE06's edges keep r²SCAN+rVV10's potential and Fermi level in the stack. The polarisation is the Berry phase of the crystal that repeats the middle, and the displacement field adds the electrons' response to the film's field, by PBEsol's optical permittivity. A layer's offset is null where it lacks a fifth or more of the bulk's anions. A contact is a pair within 1.2 times the sum of its covalent radii, and isn't a bond where anions lie between two metals.", "known_errors": "These ideal interfaces miss our marks against measured ones, which are rough, oxidised and full of defects. Our 52 barriers with HSE06's edges are a mean of 0.6 eV (28%) off, counting three that we couldn't calculate as wholly wrong, and their changes between electrodes 0.47 eV (94%), with 71% of signs right. In GaN the Fermi level always came out too near the valence band, by up to 1.2 eV. In our own tests, HSE06 in the whole stack differed from its edges alone by a mean of 0.15 eV, and by up to 0.7 (25%). An electrode twice as thick moved two stacks' barriers by up to 0.07 eV (3%), and Quantum ESPRESSO matched VASP's PBEsol barriers to a mean of 0.01 eV (under 1%). The barriers' changes on switching also miss our mark. Eight are a mean of 0.7 eV (130%) from measured ones, which is worse than guessing no change. SrRuO₃'s screening length on BaTiO₃ is 2.1 and 3.4 times two measured ones. An electrode twice as thick moved two stacks' changes by 0.05 eV (14 and 10%). Faces of nearly the same energy can have very different barriers, and the search can miss a lower one. Between HfO₂, Hf₀.₅Zr₀.₅O₂ and ZrO₂ on one electrode, beyond the usual shift between those films, 30% of the barriers differed by over 0.25 eV (14% of their mean), and the worst by 2.5 eV, which can reverse the change on switching. So such a difference may come from the face that was found, and not from the film or electrode.", "numerical_checks": "The relaxation took 9 DFT points, and left a largest force of 0.024 eV/Å. A single point with spin ended with no moment over 0.05 µB. A finer k-mesh moves PBEsol's barriers by up to 0.041 eV (1.0% of its gap), and the voltage across the film from 0.188 to 0.129 V (by 31%).", "doubts": ["Some of these results are doubtful; see the notes after them."], "the_film's_bulk": {"lattice": "stress-free", "atoms_in_its_cell": 4, "that_cell's_r²SCAN+rVV10_edges_A": [3.101, 3.101, 4.968], "angles_deg": [90.0, 90.0, 120.0], "gaps_eV": {"r²SCAN+rVV10": 4.93, "PBEsol": 4.22, "LDA": 4.32, "RPBE": 4.34, "TASK": 6.01, "HSE06": 5.67}, "the_polar_phase's_r²SCAN+rVV10_polarisation_across_the_film_uC_per_cm2": 135.2, "its_PBEsol_optical_permittivity": 4.7}, "the_electrodes": {"crystal": "hcp Ru", "face": "Ru(0001)", "r²SCAN+rVV10_bulk_a_b_c_A": [2.699, 2.699, 4.255], "principal_strains_to_fit_the_film_percent": [-0.5, -0.5], "atomic_planes": 6, "atoms_in_its_first_plane": {"Ru": 4}}, "on_switching": {"about": "The downward state is the upward one inverted. Each polarity has its own lowest interfaces, so these include any change in their bonding or registry, which a real electrode may not follow. The effective screening length is ε₀ times the barrier's change over the displacement field's, and is negative where that bonding outweighs the imperfect screening.", "either_electrode": {"electron_barrier_with_the_polarisation_pointing_away_less_towards_it_eV": {"r²SCAN+rVV10": -0.17, "PBEsol": -0.19, "LDA": -0.18, "RPBE": -0.19, "TASK": -0.14, "the_methods_agree_in_sign": "yes", "PBEsol_on_a_finer_k-mesh": -0.13}, "r²SCAN+rVV10_effective_screening_length_A": -0.005}}, "polarised_upwards": {"outcome": "It stays polar, with 100% of the bulk's polarisation across its middle.", "between_the_outermost_cation_planes_A": 27.36, "barriers_at_the_bottom_and_top_eV": {"HSE06's edges on r²SCAN+rVV10's line-up": {"for_electrons": [3.13, 3.3], "for_holes": [2.55, 2.38]}, "r²SCAN+rVV10": {"for_electrons": [3.04, 3.2], "for_holes": [1.9, 1.73]}, "PBEsol": {"for_electrons": [2.53, 2.72], "for_holes": [1.7, 1.51]}, "LDA": {"for_electrons": [2.63, 2.8], "for_holes": [1.7, 1.53]}, "RPBE": {"for_electrons": [2.61, 2.8], "for_holes": [1.74, 1.55]}, "TASK": {"for_electrons": [3.88, 4.03], "for_holes": [2.13, 1.99]}, "PBEsol_on_a_finer_k-mesh": {"for_electrons": [2.57, 2.7], "for_holes": [1.66, 1.53]}}, "upward_field_in_the_film_MV_per_cm": {"r²SCAN+rVV10": 0.6, "PBEsol": 0.7, "LDA": 0.6, "RPBE": 0.7, "TASK": 0.5}, "r²SCAN+rVV10_in_the_middle": {"upward_polarisation_of_its_structure_at_no_field_uC_per_cm2": 135.4, "upward_displacement_field_uC_per_cm2": 135.6, "strain_across_the_film_percent": -0.1}, "r²SCAN+rVV10_cation_planes_from_the_bottom": {"height_A": [0.0, 2.49, 4.97, 7.46, 9.94, 12.42, 14.9, 17.39, 19.87, 22.35, 24.83, 27.36], "cations'_offset_above_their_layer's_anions_A": [0.57, 0.59, 0.59, 0.59, 0.59, 0.59, 0.59, 0.59, 0.59, 0.59, 0.59, 0.63], "that_offset_in_the_bulk_A": [0.59, 0.59, 0.59, 0.59, 0.59, 0.59, 0.59, 0.59, 0.59, 0.59, 0.59, 0.59], "states_at_the_Fermi_level_per_eV_and_cation": [0.0064, 0.0006, 6.1e-05, 6.4e-06, 6.8e-07, 1.3e-07, 5.9e-07, 5.7e-06, 2.4e-05, 0.00036, 0.0034, 0.0099], "cations'_mean_Bader_charge_e": [2.39, 2.4, 2.4, 2.4, 2.4, 2.4, 2.4, 2.4, 2.4, 2.4, 2.4, 2.28]}, "r²SCAN+rVV10_interfaces": {"bottom": {"outermost_cations_to_the_electrode's_first_plane_A": 2.65, "that_plane's_buckling_A": 0.05, "outermost_non-metals'_heights_beyond_those_cations_A": {"N": [0.53, 0.57, 0.6]}, "contacts_from_the_film_to_the_electrode": [{"pair": "N–Ru", "per_nm2": 12.0, "shortest_and_mean_A": [2.18, 2.21]}, {"pair": "Al–Ru", "per_nm2": 16.0, "shortest_and_mean_A": [2.79, 2.91]}], "Bader_charge_of_the_electrode's_nearer_half_e_per_nm2": 2.92, "outermost_non-metals'_mean_Bader_charges_e": {"N": -2.08}, "search": "PET-MAD relaxed 192 structures, and DFT tried 2. In J/m² over the chosen one they had 0.00, 0.01 in r²SCAN+rVV10, roughly, and 0.00, 0.09 on PET-MAD."}, "top": {"outermost_cations_to_the_electrode's_first_plane_A": 2.49, "that_plane's_buckling_A": 0.04, "outermost_non-metals'_heights_beyond_those_cations_A": {"N": [-0.63, -0.63, -0.62]}, "contacts_from_the_film_to_the_electrode": [{"pair": "Al–Ru", "per_nm2": 24.0, "shortest_and_mean_A": [2.64, 2.85]}], "Bader_charge_of_the_electrode's_nearer_half_e_per_nm2": -5.53, "outermost_non-metals'_mean_Bader_charges_e": {"N": -2.38}, "search": "Of 192 structures relaxed on PET-MAD, no other was distinct and low enough to try in DFT."}}, "r²SCAN+rVV10_structure": {"formula": "N36Al36Ru24", "cell_A": [[0.0, 5.371, 0.0], [-4.651, 2.685, 0.0], [1.614, -2.708, 43.06]], "only_these_atoms_are_printed": "those from 0.7 Å inside the outermost cations' planes to 3.7 Å outside", "atoms_x_y_z_A": "Ru -1.54 4.57 -2.68; Ru -1.54 1.73 -2.65; Ru -3.99 5.94 -2.63; Ru -3.74 3.25 -2.63; N -1.46 6.19 -0.60; N -3.02 3.49 -0.57; N -4.54 6.18 -0.53; Al -4.56 7.97 0.00; Al -1.45 2.60 0.00; Al -3.00 5.28 0.00; N -4.56 7.98 26.73; N -3.02 5.30 26.73; N -1.46 2.60 26.74; Al -1.46 6.17 27.36; Al -3.00 3.51 27.36; Al -4.58 6.20 27.36; Ru -1.49 4.54 29.83; Ru -1.49 1.84 29.85; Ru -3.82 3.19 29.86; Ru -3.84 5.86 29.87"}}, "notes_on_the_results": {"doubts": ["In this stack, a finer k-mesh moves PBEsol's barriers by up to 0.041 eV (1.0% of its gap), and the voltage across the film from 0.188 to 0.129 V (by 31%)."]}, "run_times": ["r²SCAN+rVV10 relaxation of the film's bulk crystal in VASP (4 atoms): 126 s on 32 vCPUs (AMD EPYC).", "r²SCAN+rVV10, PBEsol, LDA, RPBE, TASK band edges of the film's bulk crystal in VASP (4 atoms): 22 s on 32 vCPUs (AMD EPYC).", "HSE06 band edges of the film's bulk crystal in VASP (4 atoms): 49 s on 32 vCPUs (AMD EPYC).", "r²SCAN+rVV10 Berry phases and PBEsol optical permittivity of the film's bulk crystal in VASP (4 atoms): 206 s on 32 vCPUs (Intel Xeon).", "r²SCAN+rVV10 relaxation of an electrode's bulk crystal in VASP (2 atoms): 217 s on 16 vCPUs (AMD EPYC).", "search for an interface's structure with the learned potential PET-MAD, 2 runs (48 atoms): 222 to 245 s each on 32 vCPUs (AMD EPYC).", "first relaxation of a capacitor with the learned potential PET-MAD, 3 runs (60 to 96 atoms): 14 to 18 s each on 8 vCPUs (AMD EPYC).", "r²SCAN+rVV10 relaxation of a capacitor in VASP, with steps from PET-MAD, 3 runs (60 to 96 atoms): 629 to 3,173 s each on 32 vCPUs (AMD EPYC, Intel Xeon).", "r²SCAN+rVV10 single point of a capacitor in VASP, with Bader charges by critic2 (96 atoms): 531 s on 32 vCPUs (Intel Xeon).", "PBEsol, LDA, RPBE single points of a capacitor in VASP (96 atoms): 398 s on 32 vCPUs (AMD EPYC).", "PBEsol single point of a capacitor in VASP (96 atoms): 448 s on 32 vCPUs (Intel Xeon).", "r²SCAN+rVV10 single point of a capacitor with spin in VASP (96 atoms): 1,452 s on 32 vCPUs (AMD EPYC).", "TASK single point of a capacitor in VASP (96 atoms): 338 s on 32 vCPUs (AMD EPYC).", "r²SCAN+rVV10 band edges and Berry phase of a crystal that repeats the film's middle in VASP (4 atoms): 36 s on 32 vCPUs (Intel Xeon)."]}